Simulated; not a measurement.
{"material": "amorphous SiO₂/largely crystalline HfO₂ with an oxide layer of 50% Po and 50% Ti", "family": "dipole layers between amorphous silica and largely crystalline hafnia", "design": {"dopant": "Po", "codopant": "Ti", "share": 50}, "added_cations_1e14_per_cm2": {"Po": 3.63, "Ti": 3.63}, "method": "Learned potentials made this structure. NEP89 quenched the two films, and PET-MAD relaxed them, and then, with every mass set to 25 u, melted the middle of the stack at 5000 K, held it at 3200 K for 4.5 ps, cooled it to 1400 K in 9 ps and then to 100 K, and relaxed it. r²SCAN at 500 eV (PAW, Γ point, dipole correction) then relaxed it for up to 12 steps, towards 0.12 eV/Å. Atoms tagged 0 stayed where the potentials put them, and those tagged 2 moved as one body. The undoped stacks' and crystalline oxides' values were calculated beforehand in the DFT code, with the same PAW files. A threshold shift is the vacuum step of a blank, which is the same stack with a layer of HfO₂, less this stack's.", "check_against_measurements": "This method missed its check: for six elements, differences between mean shifts were 0.32 V off, where 0.25 was allowed and predicting no change gives 0.44. That supports a large change's direction, and not its size. The other quantities are unchecked. No measured shift was compared for Po. Measured with Ti alone, in other stacks: about +0.25 V for 1 nm of its oxide (Maeng et al., Applied Physics Letters 96, 082905, 2010).", "limits": "There is no silicon channel, gate metal or fixed charge, and the layer was put at the interface by hand. The potentials have no explicit long-range electrostatics. PET-MAD's energies favour large dipoles more than r²SCAN's do, so it probably exaggerates differences between layers. The slab's free faces can set its gap. The melt's height is fixed by an assumed volume for each oxide, which the added thickness mostly repeats.", "note": "This is one small glass. Its step scatters from glass to glass by 0.6 to 1.2 V, depending on the layer, so only the mean of many is a prediction. A state's shares are as the DFT code divides it among the atoms, and another division would give other shares.", "zero_of_the_shifts": "The blank only adds HfO₂ to HfO₂, which should shift nothing, yet its vacuum step lies 0.26 ± 0.05 V from that of the stack with no layer, for an unknown cause. So the zero of these shifts is unsure by about that much, and those from the blank were mostly more negative than the measured ones.", "threshold_shift_of_all_cells_V": {"mean": -0.823, "standard_error": 0.069, "cells": 125, "mean_from_the_stack_with_no_layer": -0.55}, "r2SCAN": {"vacuum_step_hafnia_less_silica_eV": -1.003, "slab_gap_eV": 3.278, "highest_filled_state_shares": {"Si": 0.0, "O": 0.95, "Hf": 0.05, "Ti": 0.0, "Po": 0.0}, "lowest_empty_state_shares": {"Si": 0.03, "O": 0.36, "Hf": 0.01, "Ti": 0.26, "Po": 0.34}, "threshold_shift_V": -0.792, "largest_force_left_eV_per_angstrom": 0.628, "dopants": {"Po": {"effective_coordination_number": 3.49, "oxygen_bond_angstrom": 2.07, "share_of_its_oxygens_on_Si": 0.43, "share_of_its_oxygens_on_Hf": 0.43}, "Ti": {"effective_coordination_number": 4.84, "oxygen_bond_angstrom": 1.902, "share_of_its_oxygens_on_Si": 0.24, "share_of_its_oxygens_on_Hf": 0.53}}, "Si_O_Si_bridges": 42, "oxygens_on_one_Si": 12, "O_O_bonds": 0}, "structure_from_the_learned_potentials": {"cell_angstrom": [10.5, 10.5, 29.0], "elements": "Si O O Si O O Si O O O O O O O O O O O Si Si O Si O O O O Si Si O O Si O O Si Si O Si O Si Si O O O O Si Si O O O O O O O Si Si O O O Si Si Si O O Si O O O Si O O O Si O O O O Hf O O O O Hf O O O O Hf O O O O O O Hf O Hf O O Hf O O O O Hf Hf Hf Hf Hf O Hf Hf Hf Hf O Hf Hf Hf O Hf O O O O Hf O Hf O O O O O O O O O O Hf O O Hf O Hf O O O Ti O Po O O O O O O Ti O Po O O Po O O O Po Ti O O Ti", "tags": "001001101000110110010000100110111011001001111000011011011100100101110101111211211112112222121222212212221121211121221122111221112212122211222112111111111111111111111111", "positions_angstrom": [[9.808, 4.388, 6.022], [6.827, 3.411, 7.816], [9.366, 7.247, 12.082], [0.954, 9.727, 6.47], [6.502, 7.398, 5.474], [5.071, 7.022, 9.825], [2.978, 4.474, 9.236], [2.878, 5.903, 8.378], [7.866, 7.331, 9.816], [0.759, 0.532, 5.484], [5.803, 4.938, 6.026], [9.678, 7.114, 7.478], [4.586, 8.382, 17.972], [3.197, 1.821, 11.629], [9.866, 4.404, 7.637], [2.847, 8.192, 9.253], [7.452, 8.627, 13.498], [4.779, 7.23, 7.311], [6.358, 0.833, 6.458], [10.182, 10.434, 10.63], [8.28, 4.0, 5.628], [10.03, 7.358, 5.915], [0.396, 3.266, 5.53], [7.738, 0.859, 7.357], [9.722, 3.344, 10.189], [0.888, 8.255, 5.789], [6.811, 3.658, 6.22], [7.944, 7.228, 12.885], [2.622, 9.71, 11.269], [4.859, 0.7, 7.174], [10.47, 4.35, 9.13], [1.459, 7.117, 11.4], [10.239, 2.377, 12.799], [3.263, 0.778, 7.608], [5.868, 3.594, 9.104], [3.26, 4.408, 10.867], [3.914, 7.117, 8.654], [10.159, 9.804, 7.492], [3.484, 3.351, 12.118], [6.037, 6.415, 6.669], [4.265, 3.652, 8.635], [10.387, 4.884, 12.215], [6.112, 2.25, 10.033], [1.513, 3.839, 9.023], [6.517, 6.458, 10.314], [0.844, 1.93, 6.335], [7.196, 6.24, 7.828], [6.655, 10.052, 5.477], [10.175, 5.834, 5.348], [0.906, 1.02, 10.545], [10.329, 5.826, 9.844], [2.39, 1.992, 6.898], [0.371, 9.03, 10.139], [2.496, 0.729, 10.67], [7.415, 8.677, 5.871], [6.739, 6.608, 11.918], [9.417, 10.437, 12.026], [3.209, 0.867, 9.218], [9.21, 0.554, 8.004], [8.287, 7.394, 8.246], [2.324, 6.897, 15.512], [6.299, 2.237, 5.613], [8.869, 8.301, 5.227], [1.861, 8.458, 10.531], [10.222, 1.77, 7.534], [7.964, 3.51, 12.097], [10.396, 1.487, 15.456], [9.631, 3.482, 11.818], [7.6, 8.695, 7.513], [9.019, 0.377, 9.577], [2.43, 9.941, 7.138], [0.016, 6.322, 11.407], [9.745, 5.656, 20.16], [6.305, 2.888, 19.908], [6.458, 5.601, 20.183], [6.331, 9.154, 23.762], [6.347, 4.432, 18.549], [8.042, 5.746, 18.186], [2.833, 9.157, 23.764], [5.375, 0.281, 14.196], [1.786, 8.371, 15.856], [6.164, 9.609, 18.217], [2.839, 0.452, 15.77], [4.578, 6.751, 21.76], [1.216, 5.895, 14.888], [6.405, 0.364, 19.883], [4.576, 2.754, 23.336], [9.829, 6.715, 23.721], [1.079, 9.476, 21.951], [2.829, 3.902, 23.773], [10.086, 8.071, 19.286], [6.327, 1.461, 23.707], [7.985, 8.773, 18.288], [2.83, 0.091, 22.23], [1.072, 1.506, 21.751], [6.331, 0.092, 22.234], [4.575, 1.501, 21.75], [9.777, 0.308, 20.123], [9.831, 0.095, 22.237], [9.831, 9.159, 23.768], [2.904, 5.521, 20.068], [4.58, 9.474, 21.945], [8.08, 1.505, 21.754], [4.581, 8.008, 23.34], [2.973, 4.552, 18.13], [8.1, 1.746, 19.61], [1.077, 2.753, 23.341], [4.904, 7.047, 16.479], [6.324, 3.902, 23.764], [1.106, 6.821, 19.69], [8.066, 7.157, 19.637], [9.654, 4.454, 18.34], [8.082, 8.008, 23.341], [7.273, 3.07, 14.908], [6.328, 5.342, 22.24], [2.828, 5.343, 22.246], [4.393, 7.219, 19.724], [5.151, 3.283, 12.493], [1.08, 8.01, 23.346], [9.828, 1.463, 23.711], [9.964, 9.338, 16.478], [2.875, 0.48, 20.18], [4.559, 0.633, 17.956], [9.83, 5.345, 22.247], [8.083, 6.754, 21.759], [1.119, 1.36, 19.592], [2.406, 3.558, 16.397], [6.22, 8.151, 19.855], [8.08, 4.228, 21.954], [8.084, 9.476, 21.948], [2.615, 8.067, 19.76], [2.83, 6.714, 23.717], [8.656, 0.778, 17.891], [2.825, 1.46, 23.702], [1.079, 4.229, 21.959], [6.333, 6.712, 23.711], [8.554, 1.962, 16.207], [9.97, 2.822, 19.483], [4.575, 4.225, 21.948], [8.078, 2.756, 23.341], [9.827, 3.904, 23.773], [4.435, 1.826, 19.57], [2.539, 2.818, 19.252], [1.076, 6.756, 21.763], [6.061, 5.341, 16.207], [9.95, 0.684, 13.697], [6.235, 8.545, 16.049], [1.057, 3.816, 14.954], [0.977, 5.299, 18.268], [6.587, 0.572, 16.474], [8.072, 6.072, 14.071], [0.93, 0.195, 17.972], [0.752, 10.065, 14.066], [3.804, 7.038, 14.799], [6.79, 9.823, 14.814], [6.396, 4.859, 9.976], [6.612, 1.967, 11.979], [2.81, 3.764, 13.478], [7.869, 3.138, 17.929], [6.476, 4.802, 14.308], [8.257, 0.563, 14.535], [2.903, 6.31, 16.928], [9.837, 3.772, 16.421], [4.575, 1.413, 15.987], [1.145, 10.066, 15.907], [4.67, 3.307, 18.016], [4.785, 5.82, 18.27], [9.736, 9.662, 18.188]]}, "structure_after_r2SCAN": {"cell_angstrom": [10.5, 10.5, 29.0], "elements": "Si O O Si O O Si O O O O O O O O O O O Si Si O Si O O O O Si Si O O Si O O Si Si O Si O Si Si O O O O Si Si O O O O O O O Si Si O O O Si Si Si O O Si O O O Si O O O Si O O O O Hf O O O O Hf O O O O Hf O O O O O O Hf O Hf O O Hf O O O O Hf Hf Hf Hf Hf O Hf Hf Hf Hf O Hf Hf Hf O Hf O O O O Hf O Hf O O O O O O O O O O Hf O O Hf O Hf O O O Ti O Po O O O O O O Ti O Po O O Po O O O Po Ti O O Ti", "tags": "001001101000110110010000100110111011001001111000011011011100100101110101111211211112112222121222212212221121211121221122111221112212122211222112111111111111111111111111", "positions_angstrom": [[9.808, 4.388, 6.022], [6.827, 3.411, 7.816], [9.473, 7.394, 11.904], [0.954, 9.727, 6.47], [6.502, 7.398, 5.474], [5.076, 7.003, 9.825], [2.997, 4.476, 9.236], [2.878, 5.903, 8.378], [7.875, 7.324, 9.802], [0.759, 0.532, 5.484], [5.803, 4.938, 6.026], [9.678, 7.114, 7.478], [4.854, 8.814, 17.649], [3.264, 1.89, 11.61], [9.866, 4.404, 7.637], [2.9, 8.245, 9.223], [7.651, 8.878, 13.175], [4.779, 7.23, 7.311], [6.358, 0.833, 6.458], [10.265, 10.526, 10.616], [8.28, 4.0, 5.628], [10.03, 7.358, 5.915], [0.396, 3.266, 5.53], [7.738, 0.859, 7.357], [9.695, 3.487, 10.2], [0.888, 8.255, 5.789], [6.811, 3.658, 6.22], [8.075, 7.403, 12.732], [2.705, 9.789, 11.257], [4.859, 0.7, 7.174], [10.505, 4.404, 9.118], [1.585, 7.212, 11.371], [10.418, 2.586, 12.711], [3.263, 0.778, 7.608], [5.863, 3.56, 9.106], [3.323, 4.46, 10.856], [3.914, 7.117, 8.654], [10.159, 9.804, 7.492], [3.669, 3.391, 12.073], [6.037, 6.415, 6.669], [4.265, 3.652, 8.635], [10.512, 5.054, 12.184], [6.027, 2.203, 9.983], [1.53, 3.839, 9.032], [6.53, 6.439, 10.295], [0.844, 1.93, 6.335], [7.196, 6.24, 7.828], [6.655, 10.052, 5.477], [10.175, 5.834, 5.348], [0.981, 1.107, 10.5], [10.464, 5.915, 9.774], [2.39, 1.992, 6.898], [0.458, 9.123, 10.122], [2.566, 0.806, 10.66], [7.415, 8.677, 5.871], [6.811, 6.668, 11.892], [9.556, 10.586, 12.038], [3.26, 0.89, 9.205], [9.21, 0.554, 8.004], [8.287, 7.394, 8.246], [2.523, 7.298, 15.195], [6.299, 2.237, 5.613], [8.869, 8.301, 5.227], [1.946, 8.555, 10.508], [10.222, 1.77, 7.534], [8.071, 3.727, 12.239], [10.651, 1.85, 15.32], [9.664, 3.689, 11.828], [7.6, 8.695, 7.513], [9.057, 0.409, 9.586], [2.43, 9.941, 7.138], [0.138, 6.442, 11.324], [9.903, 6.097, 19.891], [6.441, 3.361, 19.652], [6.64, 6.063, 19.913], [6.498, 9.627, 23.517], [6.518, 4.894, 18.259], [8.203, 6.19, 17.909], [2.999, 9.63, 23.519], [5.894, 0.653, 13.309], [1.956, 8.712, 15.727], [6.364, 10.078, 18.009], [3.093, 0.798, 15.659], [4.744, 7.224, 21.515], [1.462, 6.27, 14.538], [6.624, 0.802, 19.679], [4.742, 3.227, 23.091], [9.996, 7.188, 23.476], [1.246, 9.949, 21.706], [2.996, 4.375, 23.528], [10.22, 8.541, 19.097], [6.493, 1.934, 23.462], [8.128, 9.132, 17.994], [2.996, 0.564, 21.986], [1.238, 1.979, 21.506], [6.498, 0.565, 21.989], [4.742, 1.974, 21.505], [9.915, 0.782, 19.853], [9.997, 0.569, 21.992], [9.998, 9.632, 23.524], [3.06, 6.006, 19.811], [4.747, 9.947, 21.7], [8.246, 1.978, 21.51], [4.748, 8.481, 23.096], [3.121, 5.026, 17.884], [8.231, 2.193, 19.386], [1.243, 3.227, 23.096], [5.12, 7.442, 16.153], [6.491, 4.375, 23.519], [1.271, 7.304, 19.459], [8.199, 7.573, 19.399], [9.828, 4.921, 18.079], [8.249, 8.481, 23.096], [7.398, 3.352, 14.925], [6.494, 5.815, 21.995], [2.995, 5.816, 22.001], [4.568, 7.68, 19.458], [5.326, 3.3, 12.391], [1.247, 8.483, 23.101], [9.994, 1.936, 23.466], [10.17, 9.71, 16.308], [3.032, 0.963, 19.942], [4.73, 1.133, 17.869], [9.996, 5.818, 22.002], [8.249, 7.227, 21.514], [1.27, 1.831, 19.37], [2.508, 3.878, 16.256], [6.381, 8.63, 19.638], [8.247, 4.701, 21.709], [8.25, 9.95, 21.703], [2.788, 8.533, 19.409], [2.996, 7.188, 23.472], [8.582, 1.124, 17.634], [2.992, 1.933, 23.457], [1.245, 4.702, 21.714], [6.499, 7.185, 23.466], [8.829, 2.416, 16.028], [10.162, 3.259, 19.175], [4.741, 4.698, 21.704], [8.244, 3.229, 23.096], [9.993, 4.378, 23.528], [4.542, 2.351, 19.427], [2.703, 3.311, 19.064], [1.242, 7.23, 21.518], [6.172, 5.676, 15.93], [10.184, 0.932, 13.619], [6.464, 8.789, 15.561], [1.242, 4.169, 14.745], [1.146, 5.83, 17.986], [6.369, 0.772, 16.05], [8.229, 6.336, 13.986], [1.05, 0.658, 17.756], [1.07, 10.416, 13.944], [3.986, 7.549, 14.49], [6.986, 10.136, 14.415], [6.404, 4.837, 9.988], [6.75, 1.959, 11.88], [3.052, 3.823, 13.468], [8.065, 3.576, 17.73], [6.699, 5.007, 14.069], [8.488, 0.82, 14.512], [3.142, 6.61, 16.546], [10.013, 4.184, 16.184], [4.631, 1.953, 16.005], [1.374, 10.432, 15.808], [4.819, 3.732, 17.714], [4.947, 6.264, 18.035], [9.848, 10.089, 17.994]]}, "run_times": ["melt and quench of 2 cells with the learned potential PET-MAD, 64 runs (168 atoms): 2,137 to 4,847 s each on 4 vCPUs (AMD EPYC, Intel Xeon).", "r²SCAN relaxation, 127 runs (168 atoms): 443 to 2,405 s each on 16 vCPUs (AMD EPYC, Intel Xeon).", "HSE06 single point, 4 runs (168 atoms): 873 to 1,854 s each on 16 vCPUs (AMD EPYC, Intel Xeon)."]}